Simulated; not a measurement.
{"formula": "(HBr)(Br2)", "space_group": "P-1", "property": "refractive index and optical absorption", "method": {"name": "r²SCAN+rVV10 by independent particles, moved to HSE06's gap, without excitons, local fields, phonons or spin–orbit coupling", "program": "dft", "known_error": "In our tests on three crystals of molecules or rare-gas atoms the refractive index was 6 to 9% too high, partly because their relaxed cells are denser than the measured ones."}, "notes": ["Local fields, which are strong in a molecule or a molecular ion, would lower the index most along its bonds, and can halve the birefringence.", "The onsets rest on HSE06's gap, which is too narrow in such crystals, and leave out excitons, which lower a real edge and so take back much of that error, or reverse it. In our two tests, that gap lay 0.3 and 0.4 eV above the measured edge of absorption.", "Coordinates of k are in the reciprocal axes of the conventional cell."], "caution": "The crystal's structure or ground state is in some doubt; see the notes after the results.", "structure": {"cell": {"a": 4.909, "b": 6.574, "c": 7.116, "alpha": 70.95, "beta": 104.15, "gamma": 95.32}, "sites": [["H", "2i", 0.2551, 0.3882, 0.2497], ["Br", "2i", -0.0084, 0.7551, 0.7505], ["Br", "2i", 0.3643, 0.8908, 0.2516], ["Br", "2i", 0.3689, 0.3865, 0.7522]], "relaxed_in": "r²SCAN+rVV10", "starting_structure": "a guess, made by putting other elements into another crystal's structure, and relaxing or resizing it with learned potentials"}, "values": {"refractive_index_at_long_wavelengths": 2.06, "electronic_permittivity": 4.47, "refractive_index_at_589_nm": 2.18, "refractive_index_at_589_nm_by_polarisation": {"perpendicular to the ab plane": 1.65, "at 40° from a": 1.83, "at 34° from b": 3.07}, "birefringence_at_long_wavelengths": 1.116, "birefringence_at_589_nm": 1.427, "abbe_number": 9.8, "onset_of_direct_absorption_at_1_per_μm_eV": 3.0, "onset_above_band_gap_eV": 0.32, "onset_of_direct_absorption_at_10_per_μm_eV": 3.73, "direct_absorption_at_589_nm_per_μm": 0, "efficiency_of_an_ideal_solar_cell_0.5_μm_thick_by_direct_absorption_percent": 4.2}, "ground_state": {"method": "r²SCAN+rVV10", "program": "dft", "energy_above_hull_meV_per_atom": null, "magnetic_order": "none"}, "notes_on_the_results": {"notes": ["Every transition is moved up by 0.94 eV, which makes the least direct gap 2.80 eV, as in HSE06. The band gap in HSE06 is 2.68 eV, and without phonons nothing is absorbed between the two.", "The transition across r²SCAN+rVV10's least direct gap, at the zone-boundary point k = (0, 0.5, 0.5), is forbidden or nearly so: its Kane energy 2|p|²/m is under 0.01 eV. The first transition at that point whose mean Kane energy is 1 eV or more lies 0.66 eV higher.", "Some polarisation reaches 1 per μm at 2.93 eV, and at 6.83 eV all of them do, a spread of 3.90 eV. The first polarisation lies at 42° from b and the last at 40° from a, 44° apart.", "Up to 10 eV, the mean ε₂, smoothed by 0.1 eV, has peaks of 16 at 3.9 eV, 4.5 at 7.3 eV and 3.6 at 8.3 eV.", "The mean indices, the absorption, its onsets and the efficiency are from n and k averaged over the three principal polarisations, whose permittivities are the eigenvalues of the complex tensor. The electronic permittivity is the mean of those eigenvalues in the static limit, and so needn't be the mean index squared.", "Sunlight (AM1.5G) offers 4.2 mA/cm² above the band gap of 2.68 eV, of which a film 500 nm thick on a mirror, with no reflection at its front, absorbs 2.0 by direct transitions. With only the radiative loss of a perfect absorber with that gap, a film's efficiency would be 4.2%.", "Spin–orbit coupling, which is left out, narrows the band gap by 0.08 eV, and may move the onsets by as much. The Abbe number would be lower, with the edge so near to blue light.", "The remaining notes are on the crystal's structure and ground state.", "The crystal's relaxation moved far from the starting structure.", "In our tests on crystals of molecules, so narrow a gap in r²SCAN+rVV10 was typically 25 to 40% narrower than HSE06's, which may itself be too narrow."]}, "run_times": {"this_property": ["HSE06 single point with band energies (8 atoms, 45 k-points, bands at 10 k-points): 10 s on 16 vCPUs (Intel Xeon).", "r²SCAN+rVV10 single point with independent-particle optics (8 atoms, 96 k-points, 48-point k-mesh for the optics, 61 bands, k·p interpolation between the k-points): 49 s on 4 vCPUs (Intel Xeon).", "r²SCAN+rVV10 single point with independent-particle optics (8 atoms, 96 k-points, 1 k-point for the optics, 15 empty bands): 29 s on 4 vCPUs (Intel Xeon).", "Together these used 7.9 vCPU-minutes."]}}